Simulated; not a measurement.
{"formula": "LiSb3O8", "space_group": "P2_1/c", "property": "relaxed structure and formation energy", "method": {"name": "r²SCAN", "program": "dft", "known_error": "On oxides and halides in our tests, it missed measured formation enthalpies by 0.07 eV per atom and volumes by 1% on average. Its competing phases and elements may have used any of our builds. Put on one zero, their energies agreed within 0.13 meV per atom in nine of ten, but about one magnetic run in fifty ended in another state."}, "notes": ["A learned potential took the relaxation's first steps, and DFT finished it. No distortion of lower symmetry was looked for, except any that an order of spins or orbitals brings, so the crystal may be unstable against one.", "The values with spin–orbit coupling rest on a further run, with no atom moved. All the others leave it out.", "The hull is built from a list of measured and predicted phases of these elements, in the same method. Most of those were relaxed by a learned potential and then loosely by DFT, which in a few left the potential's cell as it was.", "A label such as Sb1 counts that element's sites, in the structure's order.", "The formation energy is relative to bcc Li, rhombohedral Sb and O₂ molecules.", "Our list of phases has no other structure of this formula, so none was compared.", "The gap in r²SCAN is typically 20 to 30% too narrow, by our tests."], "values": {"formation_energy_eV_per_atom": -1.656, "energy_above_hull_meV_per_atom": 0, "cohesive_energy_eV_per_atom": 4.32, "band_gap_eV": 1.97, "gap_is_direct": true, "least_direct_gap_eV": 1.97, "density_g_per_cm3": 6.11, "volume_Å3_per_atom": 11.32, "magnetic_order": "none", "formation_energy_with_spin_orbit_eV_per_atom": -1.646, "band_gap_with_spin_orbit_eV": 1.97, "least_direct_gap_with_spin_orbit_eV": 1.97, "dimensions_of_bonding": 3, "is_polar": false, "nearest_neighbours_Å": {"Sb–O": 1.94, "Li–O": 2.02}, "neighbours": {"Li": "6 O (2 at 2.02, 2 at 2.11 and 2 at 2.16 Å) [LiO₆ octahedron, angles 79 to 101°]", "Sb1 and Sb2": "6 O at 1.94 to 2.08 Å [SbO₆ octahedron, angles 78 to 101°]", "O1 and O3": "2 Sb at 1.94 to 1.97 Å and 1 Li at 2.02 to 2.11 Å", "O2": "2 Sb at 1.96 Å and 1 Li at 2.16 Å", "O4": "3 Sb (2 at 2.06 and 1 at 2.08 Å)"}, "shortest_distances_of_other_pairs_Å": {"Li–Sb": 3.02, "Sb–Sb": 3.12}, "lowest_mixture_of_other_formulas": [{"formula": "Sb2O5", "space_group": "C2/c", "share_of_atoms": 0.583, "formation_energy_eV_per_atom": -1.415}, {"formula": "LiSbO3", "space_group": "Pnna", "share_of_atoms": 0.417, "formation_energy_eV_per_atom": -1.853, "structure_is_from": "the Materials Project"}], "energy_above_that_mixture_meV_per_atom": -58}, "measured": ["Measured at an unlisted temperature: a = 5.602 Å, b = 4.706 Å, c = 10.258 Å and β = 96.47° (Chemical Communications, page 1951, 2000; COD 7117434). The relaxed volume is 1.1% larger. In the measured cell, the relaxed fractional coordinates put every atom within 0.05 Å of its measured place.", "Measured: volume 11.20 Å³/atom (diffraction)."], "structure": {"cell": {"a": 5.624, "b": 4.721, "c": 10.3, "beta": 96.45}, "sites": [["Li", "2a", 0, 0, 0], ["Sb", "2d", 0.5, 0, 0.5], ["Sb", "4e", 0.2367, 0.0211, 0.7513], ["O", "4e", 0.0139, 0.1903, 0.1764], ["O", "4e", 0.2352, 0.6687, 0.0815], ["O", "4e", 0.2825, 0.2063, 0.9205], ["O", "4e", 0.4785, 0.7176, 0.8259]], "relaxed_in": "r²SCAN", "before_relaxation": {"source": "a measured one from the Crystallography Open Database", "space_group": "P2_1/c", "cell": {"a": 5.602, "b": 4.706, "c": 10.258, "beta": 96.47}, "sites": [["Li", "2a", 0, 0, 0], ["Sb", "2d", 0.5, 0, 0.5], ["Sb", "4e", 0.2375, 0.0202, 0.7511], ["O", "4e", 0.013, 0.192, 0.1736], ["O", "4e", 0.23, 0.674, 0.0799], ["O", "4e", 0.276, 0.209, 0.921], ["O", "4e", 0.477, 0.726, 0.8266]]}}, "notes_on_the_results": {"notes": ["Through its 6 O, Li shares edges with 2 Sb, and corners with 8 Sb. Through its 6 O, Sb1 shares edges with 2 Sb, and corners with 4 Li and 4 Sb (Sb–O–Sb 130 to 135°). Through its 6 O, Sb2 shares edges with 1 Li and 1 Sb, and corners with 2 Li and 6 Sb (Sb–O–Sb 130 to 135°).", "The relaxed crystal is itself among the listed phases, one from the Materials Project, and the Materials Project or the COD lists a sample in its space group.", "No moments survive from a start with parallel spins.", "The band gap is direct, at Γ."]}, "run_times": {"relaxation_and_ground_state": ["r²SCAN single point, 2 runs (24 atoms): 14 s (24 k-points) and 18 s (36 k-points, spin-polarised) on 4 vCPUs.", "r²SCAN single point (24 atoms, 144 k-points): 7 s on 16 vCPUs (AMD EPYC).", "r²SCAN relaxation (24 atoms, 36 k-points, 5 steps): 15 s on 4 vCPUs (Intel Xeon Platinum 8488C).", "r²SCAN single point with band energies, 2 runs (24 atoms, 36 k-points): 12 s (bands at 5 k-points) and 16 s (bands at 64 k-points) on 4 vCPUs (AMD EPYC).", "r²SCAN+SOC single point with band energies (24 atoms, 24 k-points, bands at 12 k-points): 31 s on 4 vCPUs (Intel Xeon 6975P-C).", "Together these used 8.9 vCPU-minutes."]}}